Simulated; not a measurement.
{"fragment": "CH2OH", "formula": "CH3O", "face": "Ir(100)", "about": "Part of a network of reactions for the thermal atomic layer deposition of Ir on itself. The slab was cut from the crystal at rev-vdW-DF2's lattice (a = 3.859 Å), and is 7.7 Å thick, with its lowest 60% of atoms held. In rev-vdW-DF2 its surface energy is 22% above that of the lowest face that was tried, (111). In rev-vdW-DF2's tests of this slab with Cl, CO and an adatom, a finer k-mesh than the energies' moved an energy of adsorption by up to 0.009 eV (0.5%), a wider cell (where the site was the same) by 0.02 eV (0.9%), and more held layers by 0.06 eV (3.3%), where the percentages are of those energies' mean size. This face is as it was cut. A real clean Ir(100) takes on a denser, nearly hexagonal top layer, which many adsorbates undo, and which wasn't calculated.", "method": "Plane-wave PAW DFT. rev-vdW-DF2 made the structures and vibrations, from starts that learned potentials proposed, and r²SCAN+rVV10, optB88-vdW and RPBE are single points on those structures. optB88-vdW is close kin to rev-vdW-DF2, so their agreement shows little, and RPBE has no dispersion, so it binds large fragments too weakly. A star marks what is adsorbed. Each fragment is alone in its cell on a clean face, where a film that grows is crowded and rough. Energies are electronic, with no zero-point energy unless they say so. The slab is Ir80, with its lowest 48 atoms held, in a cell of 1.19 nm² by 25 Å, with a dipole correction. Its k-mesh is 2×2 shifted for structures and 3×3 shifted for energies, which are extrapolated from a Gaussian smearing of 0.2 eV. Each energy had a search for lower electronic states. rev-vdW-DF2's also tested for a magnet, and the other methods have spin only where it found one. Free molecules and solids were relaxed in rev-vdW-DF2 too, in cells and meshes of their own, and each method has one cutoff for them and the slab. Atoms count as bonded within 1.22 times the sum of their covalent radii plus 0.1 Å, and hollows of different stacking aren't told apart. Wavenumbers are with the slab held still, so by the reduced mass the stretch of a bond to one of its atoms is too low, by up to about half where that atom is much the lighter.", "search": "The learned potential PET-MAD relaxed 40 starts, which were made by docking it at random sites. It then tried 16 changes to the lowest. Another learned potential relaxed 96 more starts. DFT relaxed 3 of the proposed structures.", "known_errors": ["Against 9 binding energies of H, O and small molecules on Ru, Rh and Ir, derived from measurements, the mean absolute error was 0.33 eV (29% of the mean size) in rev-vdW-DF2, 0.49 (43%) in r²SCAN+rVV10, 0.33 (29%) in optB88-vdW and 0.29 (25%) in RPBE. In rev-vdW-DF2, all of them were too strong. RPBE's error is mostly that of NH₃ and two alkanes, which it binds too weakly or not at all. In rev-vdW-DF2, 7 differences between them of over 0.2 eV (0.61 on average) were 25% off, and 100% had the right sign. So rev-vdW-DF2 missed our pass mark (0.2 eV and 25%, with differences under 50% off and 85% right in sign). Trends between faces are barely tested. No measured case had a halogen, a precursor or a large ligand, or was on Mo or a compound.", "A random 75 early fragments were searched again, about three times as hard and from another seed. In rev-vdW-DF2 that found a state over 0.1 eV lower (3% of a mean formation energy) in 6 of them, by at most 0.8 eV. The larger ones among them had had about 50 to 65 starts on PET-MAD, where later ones have 112."], "first_starts_that_became_something_else_on_PET-MAD": {"CHOH* + H*": 7}, "formation_energy_eV": {"reaction": "CH4(g) + H2O(g) → CH2OH* + 1.5 H2(g)", "rev-vdW-DF2": 0.57, "r²SCAN+rVV10": 0.52, "optB88-vdW": 0.56, "RPBE": 1.4, "range": "0.88 eV, 115% of their mean size (0.05 eV without RPBE)", "signs": "agree"}, "in_rev-vdW-DF2": {"bonded": "C to 1 Ir; O to 1 Ir", "bonds_to_the_slab_Å": {"C1–Ir(s)": [2.09], "O4–Ir(s)": [2.25]}, "own_bonds_Å": {"C1–H2": 1.1, "C1–H3": 1.1, "C1–O4": 1.47, "O4–H5": 0.98}, "bader_charge_e": -0.05, "bader_charges_e": {"C1": 0.26, "H2": 0.05, "H3": 0.06, "O4": -0.99, "H5": 0.57}, "work_function_eV": {"clean": 5.81, "with_it": 5.33}, "d_band_centre_of_the_bonded_atoms_when_clean_eV": -2.02, "largest_move_of_a_slab_atom_Å": 0.08, "wavenumbers_cm-1": "97 146 161 312 533 587 684 823 1066 1158 1278 1388 2960 3038 3455", "structure_Å": "C1 0.00 0.00 2.08; H2 -0.79 -0.52 2.63; H3 0.99 -0.18 2.52; O4 -0.21 1.45 2.18; H5 -1.18 1.61 2.27; Ir(s) 0.01 -0.56 0.07; Ir(s) 0.02 2.20 0.07"}, "doubts": ["Some of these results are doubtful; see the notes after them."], "notes_on_the_results": {"doubts": ["In DFT 1 of its 3 starts didn't stay whole, and the lowest of those became CHOH* + H*, so this minimum may be a high and short-lived one, whose energy is no guide to how strongly the face binds it."]}, "run_times": ["a search for a fragment's poses with the learned potential PET-MAD (85 atoms): 222 s on 16 vCPUs (AMD EPYC).", "relaxations with a learned potential, and not DFT (85 atoms): 11 s on one shared H100.", "rev-vdW-DF2 relaxation of a slab, 4 runs (80 to 85 atoms): 58 to 642 s each on 16 vCPUs (AMD EPYC, Intel Xeon).", "rev-vdW-DF2 single point on a slab, with a search for lower electronic states, 3 runs (80 to 85 atoms): 29 to 641 s each on 16 vCPUs (AMD EPYC).", "r²SCAN+rVV10 single point on a slab, with a search for lower electronic states, 2 runs (80 to 85 atoms): 193 to 397 s each on 16 vCPUs (AMD EPYC, Intel Xeon).", "optB88-vdW single point on a slab, with a search for lower electronic states, 2 runs (80 to 85 atoms): 49 to 106 s each on 16 vCPUs (AMD EPYC, Intel Xeon).", "RPBE single point on a slab, with a search for lower electronic states, 2 runs (80 to 85 atoms): 56 to 216 s each on 16 vCPUs (AMD EPYC, Intel Xeon).", "rev-vdW-DF2 force constants of an adsorbate by finite differences in the DFT code (85 atoms): 1,971 s on 16 vCPUs (Intel Xeon)."]}